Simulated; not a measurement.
{"formula": "CoP2", "space_group": "P2_1/c", "property": "point defect", "of": {"defect": "Ge on P's site", "site": ["P", "4e", 0.3424, 0.6262, 0.1327]}, "method": {"name": "DD-RSH-CAM supercell at one k-point, with the atoms held where r²SCAN left them after a search in PBEsol, and corrected for its size", "program": "VASP 6.6.1, with our DFT code for the band gap and the permittivities, and pydefect 0.10.1 for the correction", "known_error": "Four deep acceptors' levels were 0.4 to 1.2 eV deeper than measured."}, "notes": ["Charges from +1 to −1 were calculated, in a supercell of 72 atoms whose images lie 10.2 Å apart. There, at one mean-value k-point, away from Γ, VASP relaxed nine defect structures with PBEsol, and then, with r²SCAN, the best at each charge that the defect held. A relaxation stops, often at its first step in the second functional, once it is predicted to gain under 4 meV more in the first or 8 meV in the second, and that gain is counted. One that runs out of steps may have up to 50 meV left. The size correction (after Kumagai and Oba) uses a static permittivity of 27 to 34 by axis. Of two sites it is on the one that is lowest at a charge of −1, by 0.17 eV in PBEsol. Its other charges were started only there, and on another site its levels may differ."], "caution": "Some of these results are doubtful; see the notes after them.", "structure": {"cell": {"a": 5.519, "b": 5.523, "c": 5.586, "beta": 114.34}, "sites": [["Co", "4e", 0.2279, 0.0019, 0.2123], ["P", "4e", 0.1607, 0.1279, 0.8187], ["P", "4e", 0.3424, 0.6262, 0.1327]], "relaxed_in": "r²SCAN", "starting_structure": "a measured one from the Crystallography Open Database"}, "values": {"stable_charges": null, "transition_levels": null}, "ground_state": {"method": "r²SCAN", "program": "our DFT code", "energy_above_hull_meV_per_atom": 0, "magnetic_order": "none"}, "notes_on_the_results": {"notes": ["VASP then ran DD-RSH-CAM on two of the defect's structures and on the perfect cell, with the atoms held. Those are the states that were stable in r²SCAN or might become so, and the hybrid hasn't tested any other charge. The valence-band top is the perfect cell's highest level, moved by r²SCAN's step from its k-point to the true top, and the gap of 0.1 eV is DD-RSH-CAM's by our DFT code. DD-RSH-CAM's share of exact exchange falls from 100% at short range to 5% at long range, which is the inverse of the crystal's electronic permittivity, and is half way between at 0.3 Å. Where a band edge is made of d levels whose shell isn't full, DD-RSH-CAM's gap can be far too wide: by 1 to 3 eV in the monoxides from MnO to NiO (Liu et al., 2020, J. Phys.: Condens. Matter 32, 015502). In our tests it is 0.7 eV too wide in TiO₂, whose shell is empty, and in LiCoO₂, whose cobalt has no moment, it is 6.5 eV where HSE06 gives 4.2.", "Its levels in DD-RSH-CAM aren't settled, since not every run finished soundly.", "Counting from the valence-band top, the study from r²SCAN's energies, in HSE06's gap of 0.8 eV, has (0/−1) shallow, under 0.01 eV from the valence-band top by a hydrogen-like model.", "These further numbers aren't settled. DD-RSH-CAM has only a state at a charge of −1, and so no level.", "The remaining notes are on the crystal's structure and ground state.", "Learned potentials relaxed some other structures of this formula and put them higher, and DFT didn't calculate them, so one may still be lower.", "At its size, the gap in r²SCAN is typically 20 to 40% too narrow, by our tests, and can be under half the real one."]}, "run_times": {"this_property": ["Our DFT code, r²SCAN DFPT permittivity and Born charges with their ground state (12 atoms, 252 k-points, further k-points of its own for the field's response): 63 s on 16 vCPUs (Intel Xeon).", "Our DFT code, RPA@r²SCAN dielectric matrix at one q-point with its ground state (12 atoms, 4 k-points, 647 empty bands, 150 eV screening cutoff): 8 s on 16 vCPUs (AMD EPYC).", "Our DFT code, DD-RSH-CAM single point (12 atoms, 90 k-points): 64 s on 16 vCPUs (AMD EPYC).", "Our DFT code, DD-RSH-CAM's screened stand-in single point with band energies (12 atoms, 90 k-points, bands at 9 k-points): 3.0 min on 16 vCPUs (AMD EPYC).", "Our DFT code, r²SCAN single point (12 atoms, 60 k-points): 7 s on 4 vCPUs (AMD EPYC).", "Our DFT code, HSE06 single point with band energies (12 atoms, 90 k-points, bands at 9 k-points): 2.9 min on 16 vCPUs (AMD EPYC).", "Our DFT code, r²SCAN single point with band energies (12 atoms, 144 k-points, bands at 4 k-points): 14 s on 4 vCPUs (AMD EPYC).", "Our DFT code, r²SCAN DFPT Γ-point phonons, permittivity and Born charges with their ground state (12 atoms, 252 k-points, further k-points of its own for the field's response): 74 s on 16 vCPUs (AMD EPYC).", "pydefect, finite-size charge corrections, 9 runs: 2 s each on 4 vCPUs (AMD EPYC), summing to 18 s.", "Its runs, timed or not, include those on the perfect crystal, and the semilocal search for the defect's structures."]}}